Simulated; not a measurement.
{"reaction": "ScI → Sc + I", "what": "Loss of I from scandium monoiodide as a radical, in the gas", "about": "Each species is calculated as one uncharged molecule in vacuum, in its lowest form found, whatever its form in a real solid, liquid or vapour. Molecules are chosen to fill series, and some have never been made.", "series": ["Loss of I from MI as a radical, in the gas", "Loss of X from ScX as a radical, in the gas", "Loss of I from ScIₙ as a radical, in the gas"], "method": {"program": "The DFT code, in Gaussian basis sets, with all electrons and scalar relativity (X2C).", "structures": "Shapes, conformers and spins were searched with the learned potential OrbMol-v2. The lowest few of each spin were then relaxed in PBE0-D3(BJ), which also gave the harmonic vibrations. That used x2c-TZVPPall on C and H, and the energies' basis on other atoms.", "energies": "Single points on those structures, each with a search for lower electronic states, in x2c-TZVPPall (quadruple zeta from K on) with added diffuse functions, and with no counterpoise correction. Open shells are unrestricted, and so is a singlet where that lowers it. Each species has the spin that is lowest in ωB97M-V, which is the main method. ωB97M(2) is a double hybrid. Its second-order term can fail badly for a partly filled d shell, above all in the first row.", "CCSD(T)": "On restricted Hartree–Fock orbitals, in x2c-TZVPPall, plus MP2's change on going to x2c-QZVPPall with added diffuse functions. Hf to Hg instead have cc-pwCVTZ-PP and cc-pwCVQZ-PP, with core potentials. The valence is correlated, with any shells just under it, and the rest is frozen. It isn't extrapolated to a complete basis. Where CCSD(T)'s reference wasn't Hartree–Fock's lowest determinant, both runs of MP2 kept that reference, by maximum overlap. ", "thermal_terms": "An ideal gas at 1 bar, of rigid rotors with PBE0-D3(BJ)'s unscaled harmonic vibrations. The entropy of modes under about 100 cm⁻¹ is damped by Grimme's formula. Only one conformer counts, so entropies and free energies of floppy molecules are rough. All the methods share these terms, and the spin–orbit shift.", "charges_and_bond_orders": "Intrinsic charges and spin populations come from the DFT code's own form of intrinsic atomic orbitals, and bond orders are Wiberg–Mayer indices in similar orbitals.", "spin_orbit_coupling": "Only degenerate radicals' first-order lowering is counted, from their PBE0 orbitals, or for a free atom from the DFT code's built-in PBE atom."}, "check_against_measurements": "This reaction counts as unchecked, as the check had too few cases like it. On 30 measured transition metals' bond enthalpies (nearly all to F, Cl or methyl, and none of them to Zr or Hf), ωB97M-V is off by a mean of 18 kJ/mol (4.8%), and passes the marks that were set beforehand.", "check_of_the_search": "Of 139 random reactions that were searched again, with 2.5 times the effort and other random starts, 0 of 263 species and 2 of 32 saddles came out over 4 kJ/mol lower. The largest fall in a barrier was 41 kJ/mol (13%). The reaction enthalpies moved by a mean of 0.1 kJ/mol (0.04%). That leaves out 1 whose repeat hadn't ended.", "doubts": ["Some of these results are doubtful; see the notes after them."], "products_less_reactants": {"enthalpy_at_298_K_kJ_per_mol": {"ωB97M-V": 277.6, "PBE0-D3(BJ)": 304.2, "r²SCAN-D4": 329.6, "ωB97M(2)": 277.6, "CCSD(T)": 286.1}, "agreement": "The 5 values agree on its sign. They span 52 kJ/mol, or 19% of ωB97M-V's.", "its_parts_kJ_per_mol": {"ωB97M-V electronic energy": 308.8, "spin–orbit shift": -32.9, "PBE0-D3(BJ) zero-point energy": -1.6, "heating to 298 K": 3.3}, "PBE0-D3(BJ)_entropy_at_298_K_J_per_mol_K": 101, "ωB97M-V_Gibbs_energy_at_1_bar_kJ_per_mol": {"298 K": 247, "500 K": 227, "700 K": 206}, "D3(BJ)_dispersion's_part_of_PBE0's_value_kJ_per_mol": 4.6}, "the_broken_bond_in_PBE0-D3(BJ)": {"ligand": "I", "distances_Å": {"Sc–I": 2.637}, "bond_order": 1.03, "relaxed_force_constant_N_per_m": 135, "ligand's_intrinsic_charge_e": -0.42, "ligand's_Bader_charge_e": -0.68, "electronic_energy_to_part_the_unrelaxed_fragments_kJ_per_mol": 334, "their_relaxation_afterwards_kJ_per_mol": {"the rest": 0, "the ligand": 0}}, "ceilings_on_the_rate": {"method": "A rough ceiling, as no path was searched: the equilibrium constant, times the rate at which the two products would rejoin if every collision of hard spheres 5 Å across did so, and at most kT/h. A barrier to rejoining, a change of spin or the need to line up makes the real rate lower, perhaps by powers of ten. It's the forward rate alone, in the high-pressure limit, so a small molecule at a reactor's pressure can be far slower, and a surface far faster. The rates aren't checked against measurements, and an error of 10 kJ/mol changes one 8-fold at 300 °C. The methods share their entropies, whose error can be tenfold too, and isn't in the spread.", "200 °C": {"log10_of_the_rate_per_s": {"ωB97M-V": -15.5, "PBE0-D3(BJ)": -18.5, "r²SCAN-D4": -21.3, "ωB97M(2)": -15.5, "CCSD(T)": -16.5}, "spread_across_methods_in_powers_of_ten": 5.7, "in_ωB97M-V": {"set_by": "the products' parting", "ΔH_kJ_per_mol": 279, "log10_of_the_prefactor_of_exp(−ΔH/RT)_per_s": 15.2}}, "300 °C": {"log10_of_the_rate_per_s": {"ωB97M-V": -10.2, "PBE0-D3(BJ)": -12.6, "r²SCAN-D4": -14.9, "ωB97M(2)": -10.2, "CCSD(T)": -11.0}, "spread_across_methods_in_powers_of_ten": 4.7, "in_ωB97M-V": {"set_by": "the products' parting", "ΔH_kJ_per_mol": 279, "log10_of_the_prefactor_of_exp(−ΔH/RT)_per_s": 15.3}}, "400 °C": {"log10_of_the_rate_per_s": {"ωB97M-V": -6.4, "PBE0-D3(BJ)": -8.5, "r²SCAN-D4": -10.5, "ωB97M(2)": -6.4, "CCSD(T)": -7.1}, "spread_across_methods_in_powers_of_ten": 4.0, "in_ωB97M-V": {"set_by": "the products' parting", "ΔH_kJ_per_mol": 280, "log10_of_the_prefactor_of_exp(−ΔH/RT)_per_s": 15.3}}}, "species": [{"species": "ScI", "name": "scandium monoiodide", "formula": "ISc", "spin": "singlet", "⟨S²⟩_in_ωB97M-V": 0.497, "spins_tried": ["singlet", "triplet"], "electronic_energies_of_other_low_spins_over_this_one_kJ_per_mol": {"triplet": {"ωB97M-V": 1.1, "PBE0-D3(BJ)": -14.1, "r²SCAN-D4": -10.9, "ωB97M(2)": -12.0}}, "starts_relaxed": {"by the learned potential": 18, "by DFT, until clearly higher": 2}, "in_PBE0-D3(BJ)": {"bonds_to_the_centre": [{"ligand": "I", "count": 1, "distances_Å": {"Sc–I": 2.637}, "bond_order": 1.03, "relaxed_force_constant_N_per_m": 135, "ligand's_intrinsic_charge_e": -0.42}], "centre's_charge_e": {"intrinsic": 0.42, "Bader": 0.68}, "centre's_intrinsic_spin_population": 0.0, "dipole_moment_D": 3.99, "highest_filled_level_eV": -4.96, "orbital_gap_eV": 2.73, "zero_point_energy_kJ_per_mol": 1.6, "entropy_at_298_K_J_per_mol_K": 254, "strongest_harmonic_infrared_bands_[cm⁻¹,km/mol]": [[263, 35]], "atoms_Å": "Sc 0.000 0.000 0.000; I -1.434 -2.179 -0.386"}}, {"species": "Sc", "name": "scandium atom", "formula": "Sc", "spin": "doublet", "⟨S²⟩_in_ωB97M-V": 0.754, "spins_tried": ["doublet", "quartet"], "in_PBE0-D3(BJ)": {"centre's_intrinsic_spin_population": 1.0, "dipole_moment_D": 0.0, "highest_filled_level_eV": -4.58, "orbital_gap_eV": 2.91, "zero_point_energy_kJ_per_mol": 0.0, "entropy_at_298_K_J_per_mol_K": 175, "atoms_Å": "Sc 0.000 0.000 0.000"}}, {"species": "I", "name": "iodine atom", "formula": "I", "smiles": "[I]", "spin": "doublet", "⟨S²⟩_in_ωB97M-V": 0.753}], "notes_on_the_results": {"doubts": ["In ωB97M-V, ScI is a mixture of spins (⟨S²⟩ is 0.50, against 0.00 for a pure singlet), and its energy isn't corrected for that.", "The methods disagree on the spin of ScI: the triplet is lower in PBE0-D3(BJ) and r²SCAN-D4 and ωB97M(2). Every value is for the singlet.", "The DFT code warned of Sc in CCSD(T) (reference not lowest), so that method's value is less sure."]}, "run_times": ["search over shapes, conformers and spins, with the learned potential OrbMol-v2 (2 atoms): 12 s on 4 vCPUs (AMD EPYC).", "PBE0-D3(BJ) relaxations and vibrations, in the DFT code, 3 runs (1 to 2 atoms): 6 to 296 s each on 4 vCPUs (AMD EPYC).", "single points in four functionals, with PBE0's charges and bond orders, in the DFT code, 4 runs (1 to 2 atoms): 7 to 235 s each on 4 vCPUs (AMD EPYC).", "PBE0 single points without and with spin–orbit coupling, in the DFT code, 3 runs (1 to 2 atoms): 4 to 195 s each on 4 vCPUs (AMD EPYC).", "CCSD(T) in a triple-zeta basis, and MP2 in a quadruple-zeta one, in the DFT code, 4 runs (1 to 2 atoms): 5 to 23 s each on 4 vCPUs (AMD EPYC).", "PBE0-D3(BJ) single points of the two unrelaxed fragments, in the DFT code (1 atoms): 12 s on 4 vCPUs (AMD EPYC)."]}